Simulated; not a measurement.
{"formula": "HfIr4Zn2Sn", "space_group": "P4/mmm", "property": "Bader charges", "method": {"name": "r²SCAN, with Bader's analysis of the density", "program": "our DFT code", "known_error": "In our tests on over 100 crystals, our DFT code's and VASP's mean charges of an element differed by 0.01 e in the median, and by about 0.3 e at most, in perchlorates, where our DFT code's match a calculation with all the electrons."}, "notes": ["Sites are numbered by element in the order of the structure's list, and are given only where an element's atoms differ by 0.05 e or more.", "A Bader charge is not an oxidation state: in a salt it's usually smaller, and in an alloy it also counts how the atoms share the space.", "Our own script averages the atoms' charges, and gives any maximum of the density on a bond between two like atoms of a non-metal or metalloid to those atoms.", "Electrons between the atoms, as in an electride, count as an atom's unless the density has a maximum there.", "The values leave out spin–orbit coupling."], "structure": {"cell": {"a": 4.241, "c": 6.815}, "sites": [["Hf", "1a", 0, 0, 0], ["Ir", "4i", 0, 0.5, 0.2536], ["Zn", "1b", 0, 0, 0.5], ["Zn", "1c", 0.5, 0.5, 0], ["Sn", "1d", 0.5, 0.5, 0.5]], "relaxed_in": "r²SCAN", "starting_structure": "a calculated one from the Open Quantum Materials Database"}, "values": {"mean_charges_e": {"Hf": 1.87, "Ir": -1.0, "Zn": 0.56, "Sn": 0.99}, "charges_of_unlike_sites_e": {"Zn1": 0.63, "Zn2": 0.49}, "mean_basin_volumes_Å3": {"Hf": 11.4, "Ir": 19.2, "Zn": 10.5, "Sn": 13.5}}, "ground_state": {"method": "r²SCAN", "program": "our DFT code", "energy_above_hull_meV_per_atom": 55, "magnetic_order": "none"}, "run_times": {"this_property": ["Our DFT code, r²SCAN single point with Bader charges (8 atoms, 720 k-points): 32 s on 4 vCPUs (AMD EPYC)."]}}